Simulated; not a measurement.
{"material": "amorphous Ti₀.₈La₀.₂O₁.₉ on monolayer MoS₂", "family": "amorphous insulators on monolayer channels", "design": {"channel": "MoS2", "host": "Ti", "guest": "La", "share": 0.2, "nitrogen": 0}, "what": "one periodic stack of amorphous Ti₀.₈La₀.₂O₁.₉ and monolayer MoS₂, with two interfaces", "formula": "La8Mo12Ti32H8O80S24", "method": "A stack is periodic, with one perfect trigonal prismatic sheet of 12 formula units between the two faces of a film of the insulator. The film was melted and quenched alone by the learned potential PET-MAD, with every mass set to 25 u, and four hydrogens on each face, which extra anions balance (two H₂O in an oxide). Restraints kept it within 21 Å, the anions apart, and each hydrogen on an anion near its face. That potential, with D3's dispersion, laid the sheet on the film and set the stack's height. Then r²SCAN+rVV10 relaxed its atoms for up to about eight steps at Γ, and r²SCAN at one other k-point lined up the sheet and the film's middle by the potentials at their atoms. The insulator's edges are medians over 6 cells of the glass alone, which PET-MAD quenched and r²SCAN relaxed. They are from PBE0 with 1/ε∞ of exact exchange, in one snapshot of PET-MAD's zero-point and 300 K vibrations. The sheet is cut from the 2H crystal, as r²SCAN+rVV10 relaxes that. Its edges are the free sheet's in HSE06, each moved as spin–orbit coupling moves r²SCAN's. The code is our DFT code, but for the crystal, the spin–orbit shifts and the glass's ε∞, which are VASP's.", "check_against_measurements": {"summary": "This method failed its check, against 20 barriers for holes by photoemission on MoS₂ and WS₂ of one or more layers. A change of insulator was 1.31 eV off (root mean square), where 0.5 was allowed and predicting no change gives 1.28. The values were 1.0 eV off, and the worst, one each of TiO₂ and ZnO, 2.5 eV. Three changes of channel on silica were 0.95 eV off, against 0.57. Six conduction edges by internal photoemission were from 0.4 eV too low to 1.4 eV too high. These figures are from before hydrogen was tethered to the anions in the melt. The channel's gap, which the barrier for electrons subtracts, is unchecked, as are the density, the permittivity and the bonds.", "properties": {}}, "caveats": ["The barriers rest on the dipoles of the film's faces, which the potential and the assumed amount of hydrogen set, and the standard errors leave that out. The potential feels no long-range field, and nothing keeps a film unpolarised. So a stack's barriers are for the film's middle, between faces whose own can differ by 2 eV. An insulator that is grown on a sheet may meet it quite differently, and its screening of the sheet's gap isn't included.", "A stack has a gap if r²SCAN gives it over 0.3 eV at its one k-point. The others are averaged in, and the mean is unsound if they are the majority.", "By our own rule, a cell is partly crystallised if its cations' strongest Bragg peak is over half a perfect crystal's. Glassy ones have 0.15 to 0.4 of it, and some lie between.", "The hybrid's gaps of these glasses can miss those of real films by about 2 eV either way. Silica's is 9.9 eV against a measured 8.9 (Afanas'ev and Stesmans, 2000).", "The quick quench leaves defects in some films, such as molecules of water, or silicon with under four anions."], "against_photoemission": "This very pair wasn't compared. In the check's TiO₂ on monolayer MoS₂, the barrier for holes is within 0.1 eV of one group's measured value. In the check's TiO₂ on multilayer MoS₂, the barrier for holes is 2.49 eV above one group's measured value. Those two groups' measurements conflict by about 2.5 eV, once the calculated change with thickness is allowed for. This design may miss by another amount.", "this_stack": {"electron_barrier_ev": 0.974, "hole_barrier_ev": 1.77, "r2scan_gap_at_one_k_point_ev": 2.116}, "mean_of_all_stacks": {"electron_barrier_ev": 1.113, "hole_barrier_ev": 1.63, "percent_with_a_gap": 100.0}, "partly_crystallised": false, "strongest_bragg_peak_of_the_cations": 0.192, "closest_pair_across_without_hydrogen": {"atoms": "S–Ti", "angstrom": 2.83}, "hydrogens_on_no_anion": 0, "oxygens_with_two_or_more_hydrogens": 1, "quench_ps": 15.0, "structure_from_learned_potential": {"lattice_angstrom": [[11.0, 0.0, 0.0], [-5.5, 9.526, 0.0], [0.0, 0.0, 26.561]], "sites_fractional": [["Mo", 0.1624, 0.6845, 0.0636], ["S", 0.829, 0.3508, 0.0049], ["S", 0.8282, 0.3509, 0.1219], ["Mo", 0.3302, 0.0182, 0.0638], ["S", 0.9961, 0.6851, 0.0052], ["S", 0.9959, 0.6838, 0.1221], ["Mo", 0.1629, 0.1863, 0.0651], ["S", 0.8295, 0.8513, 0.0055], ["S", 0.8289, 0.8508, 0.1225], ["Mo", 0.33, 0.518, 0.0642], ["S", 0.9951, 0.1836, 0.0063], ["S", 0.9944, 0.185, 0.123], ["Mo", 0.496, 0.851, 0.0636], ["S", 0.1629, 0.5173, 0.0054], ["S", 0.162, 0.5181, 0.1223], ["Mo", 0.4964, 0.3509, 0.0643], ["S", 0.1621, 0.0211, 0.007], ["S", 0.1631, 0.0179, 0.1227], ["Mo", 0.6625, 0.6844, 0.0638], ["S", 0.3304, 0.3517, 0.0064], ["S", 0.3301, 0.3523, 0.123], ["Mo", 0.8281, 0.0172, 0.0642], ["S", 0.4959, 0.6843, 0.0054], ["S", 0.4964, 0.6854, 0.1224], ["Mo", 0.6623, 0.1842, 0.0634], ["S", 0.3292, 0.8515, 0.0053], ["S", 0.3294, 0.8511, 0.1221], ["Mo", 0.8298, 0.5175, 0.0634], ["S", 0.4957, 0.1847, 0.0052], ["S", 0.4965, 0.184, 0.1223], ["Mo", 0.9953, 0.8506, 0.0641], ["S", 0.6625, 0.5176, 0.0053], ["S", 0.6645, 0.5186, 0.1218], ["Mo", 0.9947, 0.3509, 0.0639], ["S", 0.6626, 0.0173, 0.0052], ["S", 0.6613, 0.0179, 0.1222], ["O", 0.5576, 0.2742, 0.2617], ["La", 0.4995, 0.2572, 0.7969], ["O", 0.1904, 0.7295, 0.6541], ["O", 0.5462, 0.6813, 0.484], ["O", 0.3685, 0.1809, 0.5504], ["O", 0.1201, 0.9143, 0.9061], ["O", 0.6711, 0.974, 0.8467], ["O", 0.178, 0.8515, 0.7382], ["O", 0.9474, 0.0338, 0.3379], ["O", 0.3118, 0.6871, 0.4685], ["Ti", 0.3855, 0.2427, 0.3966], ["O", 0.2311, 0.6034, 0.575], ["La", 0.4227, 0.5933, 0.7736], ["O", 0.4484, 0.3729, 0.4491], ["Ti", 0.3071, 0.2805, 0.6867], ["O", 0.5094, 0.1757, 0.3984], ["O", 0.4469, 0.7216, 0.6534], ["O", 0.4718, 0.3479, 0.3429], ["O", 0.4739, 0.978, 0.647], ["La", 0.5766, 0.218, 0.5987], ["O", 0.0921, 0.7205, 0.4003], ["O", 0.1161, 0.8407, 0.4838], ["O", 0.9374, 0.0949, 0.6406], ["Ti", 0.3694, 0.6438, 0.522], ["Ti", 0.8873, 0.206, 0.6131], ["O", 0.1852, 0.1795, 0.4858], ["O", 0.3664, 0.7442, 0.8313], ["Ti", 0.1818, 0.4149, 0.5949], ["Ti", 0.014, 0.5278, 0.3971], ["O", 0.0295, 0.3896, 0.6335], ["Ti", 0.0462, 0.4443, 0.7936], ["O", 0.1755, 0.2428, 0.913], ["O", 0.7146, 0.9354, 0.6888], ["O", 0.9274, 0.8698, 0.6986], ["O", 0.8813, 0.4699, 0.3535], ["O", 0.3134, 0.4476, 0.5344], ["O", 0.9451, 0.5725, 0.7002], ["O", 0.6827, 0.321, 0.8666], ["O", 0.9555, 0.2836, 0.4799], ["O", 0.135, 0.1325, 0.7047], ["O", 0.7129, 0.8096, 0.5886], ["O", 0.4126, 0.8877, 0.4025], ["Ti", 0.3732, 0.3235, 0.5136], ["O", 0.3022, 0.434, 0.2938], ["Ti", 0.2737, 0.4415, 0.3619], ["O", 0.6225, 0.6408, 0.6973], ["O", 0.7239, 0.4006, 0.651], ["Ti", 0.3555, 0.7949, 0.6172], ["O", 0.2912, 0.3955, 0.6393], ["Ti", 0.6423, 0.5794, 0.4836], ["O", 0.1901, 0.4087, 0.816], ["O", 0.0821, 0.9849, 0.5652], ["La", 0.9564, 0.5613, 0.6123], ["O", 0.7187, 0.0825, 0.5698], ["O", 0.0451, 0.6148, 0.7934], ["O", 0.2161, 0.256, 0.3818], ["O", 0.1238, 0.4563, 0.3756], ["Ti", 0.493, 0.9135, 0.8154], ["Ti", 0.9321, 0.029, 0.7081], ["O", 0.7677, 0.1194, 0.3126], ["O", 0.4131, 0.0202, 0.8248], ["O", 0.2066, 0.5632, 0.7398], ["La", 0.6748, 0.2768, 0.3338], ["O", 0.9252, 0.5123, 0.4606], ["O", 0.7084, 0.4224, 0.7595], ["Ti", 0.7716, 0.3469, 0.7123], ["Ti", 0.2335, 0.9882, 0.5313], ["O", 0.6107, 0.1671, 0.7359], ["Ti", 0.934, 0.7201, 0.4465], ["O", 0.189, 0.1189, 0.8345], ["Ti", 0.5984, 0.0189, 0.6994], ["O", 0.502, 0.8833, 0.7477], ["Ti", 0.082, 0.0501, 0.8959], ["O", 0.2783, 0.9053, 0.5789], ["O", 0.8311, 0.7087, 0.5109], ["O", 0.9545, 0.8634, 0.4129], ["O", 0.7267, 0.151, 0.4048], ["O", 0.8406, 0.3606, 0.5618], ["O", 0.9351, 0.8305, 0.8127], ["O", 0.5695, 0.4472, 0.5332], ["O", 0.8622, 0.9799, 0.5192], ["O", 0.2622, 0.1673, 0.2569], ["La", 0.1613, 0.8512, 0.8295], ["O", 0.9189, 0.3397, 0.7474], ["Ti", 0.8176, 0.9044, 0.8228], ["O", 0.8834, 0.038, 0.7727], ["Ti", 0.2517, 0.8923, 0.4267], ["Ti", 0.2507, 0.3061, 0.8511], ["Ti", 0.6707, 0.9265, 0.5374], ["O", 0.05, 0.2491, 0.5621], ["O", 0.3719, 0.0111, 0.4777], ["O", 0.377, 0.1804, 0.6585], ["Ti", 0.6297, 0.7657, 0.6558], ["O", 0.945, 0.0944, 0.427], ["Ti", 0.4312, 0.324, 0.27], ["O", 0.4758, 0.812, 0.559], ["Ti", 0.058, 0.0537, 0.388], ["La", 0.8093, 0.6632, 0.7506], ["O", 0.7422, 0.5881, 0.4295], ["Ti", 0.5629, 0.0825, 0.4471], ["Ti", 0.7977, 0.0442, 0.3753], ["O", 0.5996, 0.9429, 0.4749], ["O", 0.643, 0.2222, 0.4933], ["O", 0.9323, 0.7561, 0.6118], ["O", 0.4134, 0.6061, 0.3876], ["Ti", 0.8926, 0.8422, 0.5635], ["Ti", 0.0114, 0.1549, 0.4984], ["O", 0.3992, 0.3682, 0.7424], ["O", 0.6638, 0.7422, 0.8], ["O", 0.4899, 0.4754, 0.2268], ["La", 0.1591, 0.9459, 0.6585], ["O", 0.7538, 0.1874, 0.661], ["O", 0.9412, 0.3712, 0.8542], ["O", 0.2332, 0.0328, 0.3942], ["Ti", 0.1275, 0.6687, 0.7243], ["O", 0.8994, 0.9864, 0.8853], ["O", 0.656, 0.8696, 0.3859], ["O", 0.4348, 0.4045, 0.8436], ["Ti", 0.49, 0.7728, 0.4223], ["Ti", 0.8376, 0.3419, 0.495], ["H", 0.8145, 0.1065, 0.2843], ["H", 0.5661, 0.4971, 0.204], ["H", 0.3445, 0.5104, 0.2699], ["H", 0.2509, 0.0793, 0.2458], ["H", 0.7272, 0.0644, 0.8623], ["H", 0.6684, 0.3315, 0.9017], ["H", 0.9878, 0.3637, 0.8837], ["H", 0.783, 0.3449, 0.8628]]}, "structure_after_r2scan": {"lattice_angstrom": [[11.0, 0.0, 0.0], [-5.5, 9.526, 0.0], [0.0, 0.0, 26.561]], "sites_fractional": [["Mo", 0.1248, 0.7322, 0.062], ["S", 0.7914, 0.3983, 0.0029], ["S", 0.7909, 0.3981, 0.1206], ["Mo", 0.2914, 0.0649, 0.0615], ["S", 0.9579, 0.7313, 0.003], ["S", 0.9577, 0.7313, 0.1208], ["Mo", 0.1252, 0.2331, 0.0621], ["S", 0.7905, 0.8979, 0.0032], ["S", 0.7914, 0.8986, 0.121], ["Mo", 0.292, 0.5657, 0.0628], ["S", 0.9586, 0.232, 0.0029], ["S", 0.9583, 0.2324, 0.1208], ["Mo", 0.4583, 0.8986, 0.0624], ["S", 0.1256, 0.5655, 0.0034], ["S", 0.1239, 0.5651, 0.1209], ["Mo", 0.4578, 0.3984, 0.0622], ["S", 0.1224, 0.0646, 0.0038], ["S", 0.1245, 0.0649, 0.1205], ["Mo", 0.6246, 0.7322, 0.0622], ["S", 0.2925, 0.4009, 0.004], ["S", 0.2918, 0.3984, 0.1215], ["Mo", 0.7919, 0.0654, 0.062], ["S", 0.4579, 0.7318, 0.0035], ["S", 0.4588, 0.7325, 0.1214], ["Mo", 0.6245, 0.2317, 0.0617], ["S", 0.2924, 0.8981, 0.0033], ["S", 0.2913, 0.8991, 0.1208], ["Mo", 0.7918, 0.5651, 0.0617], ["S", 0.4576, 0.2322, 0.0027], ["S", 0.458, 0.2313, 0.1205], ["Mo", 0.9568, 0.8972, 0.062], ["S", 0.6243, 0.5653, 0.0031], ["S", 0.6258, 0.5655, 0.1202], ["Mo", 0.9579, 0.3984, 0.0619], ["S", 0.6249, 0.0646, 0.0031], ["S", 0.6254, 0.0661, 0.1208], ["O", 0.6138, 0.3069, 0.2621], ["La", 0.5052, 0.2449, 0.7972], ["O", 0.1959, 0.7152, 0.6544], ["O", 0.5532, 0.6723, 0.4856], ["O", 0.3819, 0.1686, 0.5468], ["O", 0.1424, 0.9176, 0.9088], ["O", 0.6818, 0.9594, 0.8498], ["O", 0.1878, 0.8403, 0.7397], ["O", 0.9501, 0.9981, 0.3365], ["O", 0.3078, 0.6565, 0.4679], ["Ti", 0.3872, 0.2092, 0.3912], ["O", 0.2346, 0.5856, 0.5764], ["La", 0.4355, 0.5864, 0.774], ["O", 0.4394, 0.3236, 0.4457], ["Ti", 0.3137, 0.2693, 0.685], ["O", 0.5136, 0.1433, 0.3911], ["O", 0.4526, 0.7028, 0.6556], ["O", 0.4774, 0.3318, 0.341], ["O", 0.4802, 0.9594, 0.6507], ["La", 0.578, 0.1944, 0.6022], ["O", 0.096, 0.682, 0.4094], ["O", 0.1287, 0.8286, 0.4859], ["O", 0.9378, 0.0662, 0.6339], ["Ti", 0.3715, 0.6237, 0.5222], ["Ti", 0.8885, 0.186, 0.6122], ["O", 0.1801, 0.1673, 0.4861], ["O", 0.3724, 0.736, 0.834], ["Ti", 0.1828, 0.3972, 0.593], ["Ti", 0.0358, 0.4846, 0.418], ["O", 0.0347, 0.3683, 0.6344], ["Ti", 0.0553, 0.4355, 0.7947], ["O", 0.1935, 0.2453, 0.913], ["O", 0.7219, 0.9174, 0.6885], ["O", 0.9402, 0.859, 0.6991], ["O", 0.889, 0.4191, 0.3814], ["O", 0.3149, 0.4306, 0.5314], ["O", 0.9513, 0.559, 0.7005], ["O", 0.6827, 0.2866, 0.8672], ["O", 0.9771, 0.3058, 0.4672], ["O", 0.1398, 0.1242, 0.701], ["O", 0.719, 0.7947, 0.5878], ["O", 0.4136, 0.8566, 0.4025], ["Ti", 0.3815, 0.3084, 0.5104], ["O", 0.3151, 0.4262, 0.2928], ["Ti", 0.2886, 0.418, 0.3612], ["O", 0.6345, 0.6273, 0.6977], ["O", 0.7296, 0.3811, 0.6524], ["Ti", 0.3643, 0.7779, 0.6187], ["O", 0.2991, 0.377, 0.6343], ["Ti", 0.6684, 0.5902, 0.4908], ["O", 0.2014, 0.4031, 0.8164], ["O", 0.1018, 0.9773, 0.5672], ["La", 0.9603, 0.5441, 0.6134], ["O", 0.7135, 0.0626, 0.5708], ["O", 0.0499, 0.6033, 0.7943], ["O", 0.2183, 0.2253, 0.3778], ["O", 0.1459, 0.4413, 0.3778], ["Ti", 0.5045, 0.9036, 0.8182], ["Ti", 0.9382, 0.0151, 0.7056], ["O", 0.7782, 0.0961, 0.3095], ["O", 0.4209, 0.0078, 0.8247], ["O", 0.2167, 0.5563, 0.7412], ["La", 0.6994, 0.2612, 0.3349], ["O", 0.9377, 0.5163, 0.4803], ["O", 0.7149, 0.4099, 0.7604], ["Ti", 0.7788, 0.332, 0.714], ["Ti", 0.2482, 0.9736, 0.5316], ["O", 0.6181, 0.1527, 0.7372], ["Ti", 0.948, 0.7001, 0.4499], ["O", 0.2093, 0.1184, 0.8352], ["Ti", 0.6084, 0.003, 0.702], ["O", 0.5177, 0.8679, 0.7512], ["Ti", 0.1011, 0.0507, 0.8974], ["O", 0.2991, 0.8986, 0.5803], ["O", 0.8529, 0.7128, 0.5147], ["O", 0.9664, 0.8424, 0.4143], ["O", 0.7245, 0.1131, 0.401], ["O", 0.8377, 0.3325, 0.5663], ["O", 0.95, 0.8244, 0.8145], ["O", 0.5736, 0.4386, 0.5305], ["O", 0.8715, 0.9779, 0.519], ["O", 0.3212, 0.1918, 0.2409], ["La", 0.1737, 0.8393, 0.8325], ["O", 0.9291, 0.3295, 0.7482], ["Ti", 0.832, 0.8982, 0.8233], ["O", 0.8932, 0.0255, 0.7709], ["Ti", 0.2556, 0.8642, 0.4268], ["Ti", 0.267, 0.3041, 0.851], ["Ti", 0.6749, 0.9103, 0.5371], ["O", 0.0397, 0.244, 0.5559], ["O", 0.3814, 0.9923, 0.4759], ["O", 0.3849, 0.166, 0.6594], ["Ti", 0.6367, 0.7483, 0.6556], ["O", 0.9462, 0.0755, 0.4238], ["Ti", 0.4765, 0.3418, 0.2683], ["O", 0.4795, 0.792, 0.5602], ["Ti", 0.0615, 0.0272, 0.3871], ["La", 0.8232, 0.6541, 0.753], ["O", 0.7502, 0.5753, 0.436], ["Ti", 0.5681, 0.0623, 0.4446], ["Ti", 0.7998, 0.0131, 0.3722], ["O", 0.6035, 0.9253, 0.4751], ["O", 0.6557, 0.2118, 0.4872], ["O", 0.9425, 0.7461, 0.6128], ["O", 0.4266, 0.5771, 0.3907], ["Ti", 0.9105, 0.8454, 0.5676], ["Ti", 0.0129, 0.1516, 0.4923], ["O", 0.4012, 0.3566, 0.7414], ["O", 0.6792, 0.7337, 0.8008], ["O", 0.5366, 0.5117, 0.2359], ["La", 0.1721, 0.9336, 0.6595], ["O", 0.7638, 0.1685, 0.6637], ["O", 0.9478, 0.3601, 0.855], ["O", 0.2358, 0.0026, 0.392], ["Ti", 0.1348, 0.6576, 0.7249], ["O", 0.9189, 0.9867, 0.8852], ["O", 0.66, 0.8393, 0.3855], ["O", 0.4516, 0.4028, 0.8423], ["Ti", 0.4958, 0.7469, 0.4225], ["Ti", 0.8438, 0.3338, 0.499], ["H", 0.8299, 0.0882, 0.2817], ["H", 0.6223, 0.5549, 0.2167], ["H", 0.3623, 0.5097, 0.2722], ["H", 0.3201, 0.1119, 0.2258], ["H", 0.7316, 0.0356, 0.8731], ["H", 0.6721, 0.3119, 0.9011], ["H", 0.9929, 0.3467, 0.8838], ["H", 0.7847, 0.3155, 0.8633]]}, "definitions": "The barrier for holes is the channel's valence edge less the insulator's, and that for electrons is the insulator's conduction edge less the channel's. By our own rule, the glass's valence edge passes over one filled level for every 20 anions, which in oxides usually puts it 0.2 to 0.7 eV under the highest, and with nitrogen can put it further. Its conduction edge passes over up to as many empty levels that are spread over fewer than ten atoms.", "run_times": ["r²SCAN and HSE06 on the channel in our DFT code, 2 runs (3 to 12 atoms): 8 to 30 s each on 16 vCPUs (AMD EPYC, Intel Xeon).", "melt, quench and vibrations of the glass with PET-MAD, 6 runs (116 atoms): 938 to 2,749 s each on 4 vCPUs (AMD EPYC, Intel Xeon).", "r²SCAN relaxation of the glass in our DFT code, 6 runs (116 atoms): 180 to 1,814 s each on 16 vCPUs (AMD EPYC, Intel Xeon).", "levels of the glass in our DFT code, once with HSE06 and twice with dielectric-dependent PBE0, 6 runs (116 atoms): 400 to 1,444 s each on 16 vCPUs (AMD EPYC, Intel Xeon).", "melt and quench of the film with PET-MAD, 16 runs (128 atoms): 2,041 to 2,748 s each on 4 vCPUs (AMD EPYC).", "relaxation of the sheet on the film with PET-MAD and D3, 16 runs (164 atoms): 357 to 690 s each on 4 vCPUs (AMD EPYC).", "r²SCAN+rVV10 relaxation of the stack in our DFT code, 15 runs (164 atoms): 71 to 168 s each on 16 vCPUs (AMD EPYC, Intel Xeon).", "r²SCAN+rVV10 relaxation of the stack in our DFT code, with no result as it stopped with an error, 2 runs: 251 to 254 s each on 16 vCPUs (AMD EPYC)."]}